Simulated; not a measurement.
{"formula": "Bi2Pd(SeO3)4", "space_group": "P2_1/c", "property": "surface energy and band edges", "of": {"face": "(1 1 0)", "terminations": ["half a plane of O, with O at 0.11 Å, Se (out of PdSe2) at 0.39 Å, half a plane of O at 0.88 Å and Se at 1.29 Å beneath it as cut", "half a plane of O, with O at 0.11 Å, PdSe (out of PdSe2) at 0.42 Å, half a plane of O at 0.88 Å and Se at 1.29 Å beneath it as cut"]}, "method": {"name": "r²SCAN on a slab", "program": "dft"}, "notes": ["The cut isn't flat, but goes round some atoms.", "The slab's two sides differ, so its energy and stress are their means, and any pair of numbers is in the order of the terminations.", "The slab is bare and stoichiometric. A learned potential (PET-OMat) chose its cut.", "The values leave out spin–orbit coupling."], "caution": "Some of these results are doubtful; see the notes after them.", "structure": {"cell": {"a": 10.84, "b": 7.235, "c": 8.133, "beta": 109.7}, "sites": [["Bi", "4e", 0.4063, 0.122, 0.2563], ["Pd", "2a", 0, 0, 0], ["Se", "4e", 0.135, 0.1703, 0.3876], ["Se", "4e", 0.3151, 0.6738, 0.3633], ["O", "4e", 0.0647, 0.119, 0.8201], ["O", "4e", 0.1557, 0.0984, 0.194], ["O", "4e", 0.2963, 0.2178, 0.4802], ["O", "4e", 0.3257, 0.6166, 0.5698], ["O", "4e", 0.4078, 0.5151, 0.3044], ["O", "4e", 0.427, 0.6445, 0.9194]], "relaxed_in": "r²SCAN", "starting_structure": "a calculated one from the Materials Project", "slab": {"atoms": 114, "thickness_A": 17.7, "surface_cell": {"a": 8.13, "b": 13.03, "gamma": 106.3}}}, "values": {"mean_surface_energy_J_per_m2": null, "ionisation_energy_eV": null, "electron_affinity_eV": null}, "ground_state": {"method": "r²SCAN", "program": "dft", "energy_above_hull_meV_per_atom": 0, "magnetic_order": "none"}, "notes_on_the_results": {"notes": ["As cut, the slab has an electric field inside, from a polar cut or from charge that passes between its sides, and it wasn't relaxed. Another termination of this face needn't have one. Such a field tilts a slab's levels, and makes its energy depend on its thickness. So its figures are unreliable, and none is given as a value.", "The cut breaks 3.9 Bi–O (2.27 to 2.31 Å) and 2.0 Pd–O (2.01 to 2.02 Å) bonds per nm², besides 2.0 Bi–O (2.87 Å) contacts, for the two new faces together.", "The remaining notes are on the crystal's structure and ground state.", "Without spin–orbit coupling, a wide gap in r²SCAN of an oxide of Bi is typically within about 10% of the measured edge of absorption."], "on_the_method": {"known_error": "None applies, since it gives no value."}}, "run_times": {"this_property": ["The learned potential PET-OMat, first guess at the structure, which DFT may not use (38 atoms): 17 s on 4 vCPUs (AMD EPYC).", "The learned potential PET-OMat, screening and relaxations of candidate slabs, 5 runs: from 2.1 min (at most 128 atoms, 1 face) to 12 min (at most 128 atoms, 13 faces) on 16 vCPUs, summing to 29 min.", "r²SCAN single point, 16 runs: from 8 s (38 atoms, 24 k-points) to 14 min (190 atoms, 21 k-points, cell with vacuum) on 16 vCPUs, summing to 38 min.", "r²SCAN relaxation in a fixed cell, 4 runs (6 k-points, cell with vacuum): from 40 s (76 atoms, 6 steps) to 2.2 min (114 atoms, 8 steps) on 16 vCPUs (AMD EPYC), summing to 5.7 min.", "r²SCAN single point with band energies, 2 runs (114 atoms, cell with vacuum): 1.7 min (9 k-points, bands at 16 k-points) and 2.4 min (6 k-points, bands at 14 k-points) on 16 vCPUs (AMD EPYC).", "r²SCAN single point with band energies, 2 runs (38 atoms, bands at 1 k-point): 25 s (12 k-points) and 29 s (18 k-points) on 4 vCPUs (AMD EPYC).", "HSE06 single point with band energies (38 atoms, 18 k-points, bands at 1 k-point): 38 s on 32 vCPUs (AMD EPYC).", "HSE06 single point, 2 runs (76 atoms, 4 k-points, cell with vacuum): 2.0 to 3.8 min each on 16 vCPUs.", "Together these used 22 vCPU-hours.", "These runs were for 4 cuts of its faces together."]}}